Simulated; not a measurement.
{"series": "On GaF₃(01-12) at its fivefold site, AlL₃ hands one L to one Ga atom, and leaves with one of the surface's halogen atoms", "what_changes": "the ligand L", "about": "These values are gathered from the members' own records, and the series may have further members that aren't given here. A pair of members is compared in the methods that have both. The methods disagree on it if two put it in opposite orders, each by more than any stated margin, and it's otherwise too close to tell if one is within that margin. Signs are counted likewise. A percentage is null where the mean size is within the margin. Agreement between methods doesn't show that they're right.", "quantities": [{"quantity": "the largest rise on the whole way from the reactants to the products, any desorption included, in eV", "methods_and_checks": ["A model of a step in thermal atomic layer etching. Materials and reagents are varied systematically, so this pair needn't be a known or workable etch. A star marks what is bound to the surface. Each gas is the one written molecule, though some would condense or form dimers, as those of Al and Ga do strongly. Plane-wave PAW DFT on slabs in the DFT code, with no zero-point terms. A learned potential proposed the structures, r²SCAN+rVV10 converged them, and any other method is a single point on those. This sort missed our check against the temperatures at which chlorosilanes begin to exchange Cl for F on fluoride powders, which tests only an order. Over 14 cases, the path's highest point over the free reagent in r²SCAN+rVV10 put 16 of 22 like pairs (73%) in the measured order, where the mark was 75% and chance gives 50%. No other reagent or sort of surface was tested. Si(CH₃)₄, which doesn't react, lay above SiCl₄ on 5 of the 5 fluorides that have both values, where the mark was 5 of 6. No single step's measured barrier was found. RPBE has no dispersion term, so can put a state that dispersion binds, as it does a large adsorbed molecule, far too high. The methods' agreement is therefore also counted without it. A search with twice the effort and another seed led DFT to a highest saddle or a product over 0.1 eV lower in 8 of 28 repeated cases (by up to 1.19 eV), and to another sort of outcome in 3. On bare oxides alone, it found a lower one in 4 of 7. "], "members": [{"member": "CH₃", "note": "F* + Al(CH₃)₃ → CH₃* + AlF(CH₃)₂. Al goes to a bridging F of the same Ga atom. A path with no barrier was found. The rise from the adsorbed complex is unknown."}, {"member": "Cl", "note": "F* + AlCl₃ → Cl* + AlFCl₂. Al goes to a terminal F that isn't bonded to that Ga atom. Once the gas had left, the ligand moved to another atom. In r²SCAN+rVV10 it is the leaving molecule's desorption (with any later settling of the surface), after the exchange, from the most strongly bound state that a separate search found, into which no path was calculated. Along the path alone it's 2.13 eV. No saddle was found on its path.", "r²SCAN+rVV10": 2.69, "HSE06-D3(BJ)": 2.51, "rev-vdW-DF2": 2.22, "RPBE": 1.36, "ωB97M-V": 2.59}, {"member": "C₂H₅", "note": "F* + Al(C₂H₅)₃ → C₂H₅* + AlF(C₂H₅)₂. Al goes to a bridging F of the same Ga atom. In r²SCAN+rVV10 this path's own products lie 1.8 eV above the saddle. In r²SCAN+rVV10 it is the leaving molecule's desorption (with any later settling of the surface), after the exchange, from the most strongly bound state that a separate search found, into which no path was calculated. Along the path alone it's 2.29 eV. It runs up to products 0.2 eV above their lowest form. Its own record lists a doubt.", "r²SCAN+rVV10": 2.83, "HSE06-D3(BJ)": 2.65, "rev-vdW-DF2": 2.39, "RPBE": 1.29}], "agreement": {"margin": 0.03, "all methods but RPBE": {"on_each_member's_sign": {"agree": 2, "disagree": 0}, "on_each_pair's_order": {"agree": 1, "disagree": 0}}, "all methods": {"on_each_member's_sign": {"agree": 2, "disagree": 0}, "on_each_pair's_order": {"agree": 0, "disagree": 1}}, "HSE06-D3(BJ) against r²SCAN+rVV10": {"on_each_member's_sign": {"agree": 2, "disagree": 0}, "on_each_pair's_order": {"agree": 1, "disagree": 0}, "mean_difference": -0.18, "mean_absolute_difference_as_percent_of_the_mean_size": 6.5, "mean_absolute_difference_in_changes_between_members_as_percent_of_their_mean_size": 0.0}, "rev-vdW-DF2 against r²SCAN+rVV10": {"on_each_member's_sign": {"agree": 2, "disagree": 0}, "on_each_pair's_order": {"agree": 1, "disagree": 0}, "mean_difference": -0.455, "mean_absolute_difference_as_percent_of_the_mean_size": 16.5, "mean_absolute_difference_in_changes_between_members_as_percent_of_their_mean_size": 21.4}, "RPBE against r²SCAN+rVV10": {"on_each_member's_sign": {"agree": 2, "disagree": 0}, "on_each_pair's_order": {"agree": 0, "disagree": 1}, "mean_difference": -1.44, "mean_absolute_difference_as_percent_of_the_mean_size": 52.0, "mean_absolute_difference_in_changes_between_members_as_percent_of_their_mean_size": 150.0}}}, {"quantity": "the adsorption energy, in eV", "methods_and_checks": ["A model of a step in thermal atomic layer etching. Materials and reagents are varied systematically, so this pair needn't be a known or workable etch. A star marks what is bound to the surface. Each gas is the one written molecule, though some would condense or form dimers, as those of Al and Ga do strongly. Plane-wave PAW DFT on slabs in the DFT code, with no zero-point terms. A learned potential proposed the structures, r²SCAN+rVV10 converged them, and any other method is a single point on those. This sort missed our check against the temperatures at which chlorosilanes begin to exchange Cl for F on fluoride powders, which tests only an order. Over 14 cases, the path's highest point over the free reagent in r²SCAN+rVV10 put 16 of 22 like pairs (73%) in the measured order, where the mark was 75% and chance gives 50%. No other reagent or sort of surface was tested. Si(CH₃)₄, which doesn't react, lay above SiCl₄ on 5 of the 5 fluorides that have both values, where the mark was 5 of 6. No single step's measured barrier was found. RPBE has no dispersion term, so can put a state that dispersion binds, as it does a large adsorbed molecule, far too high. The methods' agreement is therefore also counted without it. A search with twice the effort and another seed led DFT to a highest saddle or a product over 0.1 eV lower in 8 of 28 repeated cases (by up to 1.19 eV), and to another sort of outcome in 3. On bare oxides alone, it found a lower one in 4 of 7. "], "members": [{"member": "CH₃", "note": "F* + Al(CH₃)₃ → CH₃* + AlF(CH₃)₂. The gas is bound as an adduct, by its Al to the surface's F. A ligand has all but passed to the surface. Its own record lists a doubt.", "r²SCAN+rVV10": -2.54, "HSE06-D3(BJ)": -2.38, "rev-vdW-DF2": -2.24, "RPBE": -1.2, "ωB97M-V": -2.47}, {"member": "Cl", "note": "F* + AlCl₃ → Cl* + AlFCl₂. The gas is bound as an adduct, by its Al to the surface's F. Once the gas had left, the ligand moved to another atom.", "r²SCAN+rVV10": -2.57, "HSE06-D3(BJ)": -2.33, "rev-vdW-DF2": -2.04, "RPBE": -0.62, "ωB97M-V": -2.49}, {"member": "C₂H₅", "note": "F* + Al(C₂H₅)₃ → C₂H₅* + AlF(C₂H₅)₂. The gas is bound as an adduct, by its Al to the surface's F. A ligand has all but passed to the surface. Its own record lists a doubt.", "r²SCAN+rVV10": -2.83, "HSE06-D3(BJ)": -2.65, "rev-vdW-DF2": -2.51, "RPBE": -1.15, "ωB97M-V": -2.77}], "agreement": {"margin": 0.03, "all methods but RPBE": {"on_each_member's_sign": {"agree": 3, "disagree": 0}, "on_each_pair's_order": {"agree": 2, "disagree": 0, "too_close_to_tell": 1}}, "all methods": {"on_each_member's_sign": {"agree": 3, "disagree": 0}, "on_each_pair's_order": {"agree": 1, "disagree": 1, "too_close_to_tell": 1}}, "HSE06-D3(BJ) against r²SCAN+rVV10": {"on_each_member's_sign": {"agree": 3, "disagree": 0}, "on_each_pair's_order": {"agree": 2, "disagree": 0, "too_close_to_tell": 1}, "mean_difference": 0.193, "mean_absolute_difference_as_percent_of_the_mean_size": 7.3, "mean_absolute_difference_in_changes_between_members_as_percent_of_their_mean_size": 27.6}, "rev-vdW-DF2 against r²SCAN+rVV10": {"on_each_member's_sign": {"agree": 3, "disagree": 0}, "on_each_pair's_order": {"agree": 2, "disagree": 0, "too_close_to_tell": 1}, "mean_difference": 0.383, "mean_absolute_difference_as_percent_of_the_mean_size": 14.5, "mean_absolute_difference_in_changes_between_members_as_percent_of_their_mean_size": 79.3}, "ωB97M-V against r²SCAN+rVV10": {"on_each_member's_sign": {"agree": 3, "disagree": 0}, "on_each_pair's_order": {"agree": 2, "disagree": 0, "too_close_to_tell": 1}, "mean_difference": 0.07, "mean_absolute_difference_as_percent_of_the_mean_size": 2.6, "mean_absolute_difference_in_changes_between_members_as_percent_of_their_mean_size": 6.9}, "RPBE against r²SCAN+rVV10": {"on_each_member's_sign": {"agree": 3, "disagree": 0}, "on_each_pair's_order": {"agree": 1, "disagree": 1, "too_close_to_tell": 1}, "mean_difference": 1.66, "mean_absolute_difference_as_percent_of_the_mean_size": 62.6, "mean_absolute_difference_in_changes_between_members_as_percent_of_their_mean_size": 210.3}}}, {"quantity": "the reaction energy, in eV", "methods_and_checks": ["A model of a step in thermal atomic layer etching. Materials and reagents are varied systematically, so this pair needn't be a known or workable etch. A star marks what is bound to the surface. Each gas is the one written molecule, though some would condense or form dimers, as those of Al and Ga do strongly. Plane-wave PAW DFT on slabs in the DFT code, with no zero-point terms. A learned potential proposed the structures, r²SCAN+rVV10 converged them, and any other method is a single point on those. This sort missed our check against the temperatures at which chlorosilanes begin to exchange Cl for F on fluoride powders, which tests only an order. Over 14 cases, the path's highest point over the free reagent in r²SCAN+rVV10 put 16 of 22 like pairs (73%) in the measured order, where the mark was 75% and chance gives 50%. No other reagent or sort of surface was tested. Si(CH₃)₄, which doesn't react, lay above SiCl₄ on 5 of the 5 fluorides that have both values, where the mark was 5 of 6. No single step's measured barrier was found. RPBE has no dispersion term, so can put a state that dispersion binds, as it does a large adsorbed molecule, far too high. The methods' agreement is therefore also counted without it. A search with twice the effort and another seed led DFT to a highest saddle or a product over 0.1 eV lower in 8 of 28 repeated cases (by up to 1.19 eV), and to another sort of outcome in 3. On bare oxides alone, it found a lower one in 4 of 7. "], "members": [{"member": "CH₃", "note": "F* + Al(CH₃)₃ → CH₃* + AlF(CH₃)₂. Its own record lists a doubt.", "r²SCAN+rVV10": -0.55, "HSE06-D3(BJ)": -0.52, "rev-vdW-DF2": -0.71, "RPBE": -0.48, "ωB97M-V": -0.59}, {"member": "Cl", "note": "F* + AlCl₃ → Cl* + AlFCl₂. Once the gas had left, the ligand moved to another atom. A first search with the ligand held on the reacting atom put it 0.2 eV higher in r²SCAN+rVV10.", "r²SCAN+rVV10": -0.44, "HSE06-D3(BJ)": -0.47, "rev-vdW-DF2": -0.48, "RPBE": -0.34, "ωB97M-V": -0.49}, {"member": "C₂H₅", "note": "F* + Al(C₂H₅)₃ → C₂H₅* + AlF(C₂H₅)₂. The surface after is in the lowest form that was found with the ligand on that atom, and not the path's own. Its own record lists a doubt.", "r²SCAN+rVV10": -0.85, "rev-vdW-DF2": -0.9, "HSE06-D3(BJ)": -0.75, "ωB97M-V": -0.83}]}]}